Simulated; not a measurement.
{"material": "amorphous Ga₀.₆Sr₀.₄O₁.₃ on 4H-SiC", "family": "amorphous insulators on GaN and silicon carbide", "design": {"channel": "4H-SiC", "host": "Ga", "guest": "Sr", "share": 0.4, "nitrogen": 0}, "what": "one periodic stack of amorphous Ga₀.₆Sr₀.₄O₁.₃ and 4H-SiC(0001), with two interfaces", "formula": "Ga28Sr19C120H24O73Si120", "method": "Quenched from the melt with the learned potential PET-MAD, and partly relaxed in r²SCAN with the channel's inner planes held. The barriers use this stack's line-up, HSE06 edges for the channel, and dielectric-dependent PBE0 edges for the vibrating glass. The channel is two mirrored halves, whose backs are capped with hydrogen and face each other across a gap.", "check_against_measurements": {"summary": "Barriers for holes were compared with 18 photoemission values from three groups, mostly of simple oxides on GaN. A change of insulator within one group's values was 0.63 eV off, against 1.03 eV for predicting no change, but among the metal oxides alone it was hardly better than predicting no change. Barriers for electrons failed the same check (1.6 eV off, no better than no change), and oxynitrides, the interface's own dipole and the other properties are unchecked.", "properties": {"barrier for holes": {"bar": "missed, with an error in a change of 0.63 eV, where 0.5 was allowed and predicting no change gives 1.03", "least_change_taken_as_resolved": "0.65 eV"}}, "failed": {"barrier for electrons": "an error in a change of 1.63 eV, against a bar of 0.50 and 1.60 for predicting no change"}}, "known_limit": "Against 12 measured cases on GaN and SiC, ten of this method's conduction edges were within about 0.8 eV, as often high as low. MgO's was about 3 eV too low, and that of an oxide of Al and Ti 1.5 eV too high. So a change in the barrier for electrons between insulators was no better than predicting none.", "caveats": ["By our own rule, a cell is partly crystallised if its cations' strongest Bragg peak is over half a perfect crystal's. Glassy ones have 0.15 to 0.4 of it, and some lie between.", "The hybrid's gaps of these glasses can miss those of real films by about 2 eV either way. Silica's is 9.9 eV against a measured 8.9 (Afanas'ev and Stesmans, 2000), and MgO's barriers on GaN are 2.3 eV for holes and 0.1 for electrons, against a measured 1.2 and 2.8 (Supardan and colleagues, 2019)."], "quench_ps": 13.8, "partly_crystallised": false, "strongest_bragg_peak_of_the_cations": 0.193, "barriers_ev": {"electrons": -0.21, "holes": 2.083}, "r2scan_gap_at_one_k_point_ev": 1.522, "largest_force_left_ev_angstrom": 0.071, "structure_from_learned_potential": {"lattice_angstrom": [[9.228, 5.328, 0.0], [-9.228, 5.328, 0.0], [0.0, 0.0, 47.871]], "sites_fractional": [["Si", 0.9973, 0.5035, 0.5725], ["Si", 0.1631, 0.8328, 0.5708], ["Si", 0.002, 0.0049, 0.5722], ["Si", 0.1655, 0.339, 0.5737], ["Si", 0.331, 0.6679, 0.5709], ["Si", 0.333, 0.1702, 0.5717], ["Si", 0.5003, 0.5008, 0.5722], ["Si", 0.6645, 0.837, 0.5724], ["Si", 0.4959, 0.0028, 0.5724], ["Si", 0.6688, 0.3388, 0.5748], ["Si", 0.8331, 0.6739, 0.5741], ["Si", 0.8355, 0.1685, 0.5737], ["C", 0.1641, 0.6673, 0.5582], ["C", 0.3307, 0.0026, 0.5588], ["C", 0.1675, 0.1725, 0.5601], ["C", 0.3334, 0.5007, 0.559], ["C", 0.499, 0.8373, 0.5595], ["C", 0.5014, 0.3343, 0.5597], ["C", 0.666, 0.6699, 0.5598], ["C", 0.8332, 0.001, 0.5592], ["C", 0.6663, 0.1703, 0.5608], ["C", 0.8314, 0.5052, 0.5607], ["C", 0.998, 0.8358, 0.559], ["C", 0.9998, 0.3372, 0.5596], ["Si", 0.1658, 0.6662, 0.5194], ["Si", 0.3331, 0.0006, 0.5196], ["Si", 0.1666, 0.168, 0.5201], ["Si", 0.333, 0.4996, 0.5199], ["Si", 0.5003, 0.8343, 0.5199], ["Si", 0.5006, 0.3332, 0.52], ["Si", 0.6669, 0.6674, 0.5202], ["Si", 0.8332, 1.0, 0.52], ["Si", 0.6668, 0.1678, 0.5207], ["Si", 0.8327, 0.5008, 0.5205], ["Si", 0.9989, 0.8333, 0.5198], ["Si", 0.0001, 0.334, 0.5203], ["C", 0.1667, 0.5, 0.5068], ["C", 0.3333, 0.8333, 0.5068], ["C", 0.1667, 1.0, 0.5068], ["C", 0.3333, 0.3333, 0.5068], ["C", 0.5, 0.6667, 0.5068], ["C", 0.5, 0.1667, 0.5068], ["C", 0.6667, 0.5, 0.5068], ["C", 0.8333, 0.8333, 0.5068], ["C", 0.6667, 1.0, 0.5068], ["C", 0.8333, 0.3333, 0.5068], ["C", 0.0, 0.6667, 0.5068], ["C", 0.0, 0.1667, 0.5068], ["Si", 0.1667, 0.5, 0.4673], ["Si", 0.3333, 0.8333, 0.4673], ["Si", 0.1667, 1.0, 0.4673], ["Si", 0.3333, 0.3333, 0.4673], ["Si", 0.5, 0.6667, 0.4673], ["Si", 0.5, 0.1667, 0.4673], ["Si", 0.6667, 0.5, 0.4673], ["Si", 0.8333, 0.8333, 0.4673], ["Si", 0.6667, 1.0, 0.4673], ["Si", 0.8333, 0.3333, 0.4673], ["Si", 0.0, 0.6667, 0.4673], ["Si", 0.0, 0.1667, 0.4673], ["C", 0.1667, 0.6667, 0.4541], ["C", 0.3333, 0.0, 0.4541], ["C", 0.1667, 0.1667, 0.4541], ["C", 0.3333, 0.5, 0.4541], ["C", 0.5, 0.8333, 0.4541], ["C", 0.5, 0.3333, 0.4541], ["C", 0.6667, 0.6667, 0.4541], ["C", 0.8333, 0.0, 0.4541], ["C", 0.6667, 0.1667, 0.4541], ["C", 0.8333, 0.5, 0.4541], ["C", 0.0, 0.8333, 0.4541], ["C", 0.0, 0.3333, 0.4541], ["Si", 0.1667, 0.6667, 0.4147], ["Si", 0.3333, 0.0, 0.4147], ["Si", 0.1667, 0.1667, 0.4147], ["Si", 0.3333, 0.5, 0.4147], ["Si", 0.5, 0.8333, 0.4147], ["Si", 0.5, 0.3333, 0.4147], ["Si", 0.6667, 0.6667, 0.4147], ["Si", 0.8333, 0.0, 0.4147], ["Si", 0.6667, 0.1667, 0.4147], ["Si", 0.8333, 0.5, 0.4147], ["Si", 0.0, 0.8333, 0.4147], ["Si", 0.0, 0.3333, 0.4147], ["C", 1.0, 0.5, 0.4016], ["C", 0.1667, 0.8333, 0.4016], ["C", 0.0, 0.0, 0.4016], ["C", 0.1667, 0.3333, 0.4016], ["C", 0.3333, 0.6667, 0.4016], ["C", 0.3333, 0.1667, 0.4016], ["C", 0.5, 0.5, 0.4016], ["C", 0.6667, 0.8333, 0.4016], ["C", 0.5, 1.0, 0.4016], ["C", 0.6667, 0.3333, 0.4016], ["C", 0.8333, 0.6667, 0.4016], ["C", 0.8333, 0.1667, 0.4016], ["Si", 1.0, 0.5, 0.3621], ["Si", 0.1667, 0.8333, 0.3621], ["Si", 0.0, 0.0, 0.3621], ["Si", 0.1667, 0.3333, 0.3621], ["Si", 0.3333, 0.6667, 0.3621], ["Si", 0.3333, 0.1667, 0.3621], ["Si", 0.5, 0.5, 0.3621], ["Si", 0.6667, 0.8333, 0.3621], ["Si", 0.5, 1.0, 0.3621], ["Si", 0.6667, 0.3333, 0.3621], ["Si", 0.8333, 0.6667, 0.3621], ["Si", 0.8333, 0.1667, 0.3621], ["C", 0.1667, 0.6667, 0.3489], ["C", 0.3333, 0.0, 0.3489], ["C", 0.1667, 0.1667, 0.3489], ["C", 0.3333, 0.5, 0.3489], ["C", 0.5, 0.8333, 0.3489], ["C", 0.5, 0.3333, 0.3489], ["C", 0.6667, 0.6667, 0.3489], ["C", 0.8333, 0.0, 0.3489], ["C", 0.6667, 0.1667, 0.3489], ["C", 0.8333, 0.5, 0.3489], ["C", 0.0, 0.8333, 0.3489], ["C", 0.0, 0.3333, 0.3489], ["H", 0.1667, 0.6667, 0.3265], ["H", 0.3333, 0.0, 0.3265], ["H", 0.1667, 0.1667, 0.3265], ["H", 0.3333, 0.5, 0.3265], ["H", 0.5, 0.8333, 0.3265], ["H", 0.5, 0.3333, 0.3265], ["H", 0.6667, 0.6667, 0.3265], ["H", 0.8333, 0.0, 0.3265], ["H", 0.6667, 0.1667, 0.3265], ["H", 0.8333, 0.5, 0.3265], ["H", 0.0, 0.8333, 0.3265], ["H", 0.0, 0.3333, 0.3265], ["Si", 0.0002, 0.5045, 0.9995], ["Si", 0.1667, 0.8328, 0.9994], ["Si", 0.9983, 0.0011, 0.998], ["Si", 0.1681, 0.3344, 0.0007], ["Si", 0.3306, 0.6649, 0.9983], ["Si", 0.3334, 0.1703, 0.999], ["Si", 0.5006, 0.5008, 0.0017], ["Si", 0.6716, 0.8384, 0.9981], ["Si", 0.5016, 0.001, 0.008], ["Si", 0.6674, 0.3333, 0.9982], ["Si", 0.8329, 0.6672, 0.0012], ["Si", 0.8337, 0.1674, 0.9992], ["C", 0.1675, 0.6685, 0.0133], ["C", 0.3334, 0.002, 0.0121], ["C", 0.1662, 0.1657, 0.013], ["C", 0.3338, 0.5021, 0.0138], ["C", 0.5009, 0.8327, 0.0124], ["C", 0.5013, 0.3325, 0.0131], ["C", 0.6671, 0.6704, 0.0131], ["C", 0.8341, 0.0023, 0.0129], ["C", 0.6684, 0.1687, 0.0134], ["C", 0.8318, 0.4988, 0.0132], ["C", 0.0018, 0.8358, 0.0128], ["C", 0.9997, 0.3356, 0.0122], ["Si", 0.1662, 0.6663, 0.0523], ["Si", 0.3322, 0.0004, 0.053], ["Si", 0.1663, 0.1664, 0.0522], ["Si", 0.3329, 0.5003, 0.0527], ["Si", 0.5003, 0.8322, 0.0529], ["Si", 0.5003, 0.3334, 0.0524], ["Si", 0.6671, 0.6678, 0.0525], ["Si", 0.834, 0.0003, 0.0521], ["Si", 0.668, 0.168, 0.0533], ["Si", 0.8329, 0.4997, 0.0524], ["Si", 0.0002, 0.8338, 0.0522], ["Si", 0.0001, 0.3338, 0.0521], ["C", 0.1667, 0.5, 0.0656], ["C", 0.3333, 0.8333, 0.0656], ["C", 0.1667, 1.0, 0.0656], ["C", 0.3333, 0.3333, 0.0656], ["C", 0.5, 0.6667, 0.0656], ["C", 0.5, 0.1667, 0.0656], ["C", 0.6667, 0.5, 0.0656], ["C", 0.8333, 0.8333, 0.0656], ["C", 0.6667, 1.0, 0.0656], ["C", 0.8333, 0.3333, 0.0656], ["C", 0.0, 0.6667, 0.0656], ["C", 0.0, 0.1667, 0.0656], ["Si", 0.1667, 0.5, 0.1052], ["Si", 0.3333, 0.8333, 0.1052], ["Si", 0.1667, 1.0, 0.1052], ["Si", 0.3333, 0.3333, 0.1052], ["Si", 0.5, 0.6667, 0.1052], ["Si", 0.5, 0.1667, 0.1052], ["Si", 0.6667, 0.5, 0.1052], ["Si", 0.8333, 0.8333, 0.1052], ["Si", 0.6667, 1.0, 0.1052], ["Si", 0.8333, 0.3333, 0.1052], ["Si", 0.0, 0.6667, 0.1052], ["Si", 0.0, 0.1667, 0.1052], ["C", 0.1667, 0.6667, 0.1184], ["C", 0.3333, 0.0, 0.1184], ["C", 0.1667, 0.1667, 0.1184], ["C", 0.3333, 0.5, 0.1184], ["C", 0.5, 0.8333, 0.1184], ["C", 0.5, 0.3333, 0.1184], ["C", 0.6667, 0.6667, 0.1184], ["C", 0.8333, 0.0, 0.1184], ["C", 0.6667, 0.1667, 0.1184], ["C", 0.8333, 0.5, 0.1184], ["C", 0.0, 0.8333, 0.1184], ["C", 0.0, 0.3333, 0.1184], ["Si", 0.1667, 0.6667, 0.1578], ["Si", 0.3333, 0.0, 0.1578], ["Si", 0.1667, 0.1667, 0.1578], ["Si", 0.3333, 0.5, 0.1578], ["Si", 0.5, 0.8333, 0.1578], ["Si", 0.5, 0.3333, 0.1578], ["Si", 0.6667, 0.6667, 0.1578], ["Si", 0.8333, 0.0, 0.1578], ["Si", 0.6667, 0.1667, 0.1578], ["Si", 0.8333, 0.5, 0.1578], ["Si", 0.0, 0.8333, 0.1578], ["Si", 0.0, 0.3333, 0.1578], ["C", 1.0, 0.5, 0.1708], ["C", 0.1667, 0.8333, 0.1708], ["C", 0.0, 0.0, 0.1708], ["C", 0.1667, 0.3333, 0.1708], ["C", 0.3333, 0.6667, 0.1708], ["C", 0.3333, 0.1667, 0.1708], ["C", 0.5, 0.5, 0.1708], ["C", 0.6667, 0.8333, 0.1708], ["C", 0.5, 1.0, 0.1708], ["C", 0.6667, 0.3333, 0.1708], ["C", 0.8333, 0.6667, 0.1708], ["C", 0.8333, 0.1667, 0.1708], ["Si", 1.0, 0.5, 0.2104], ["Si", 0.1667, 0.8333, 0.2104], ["Si", 0.0, 0.0, 0.2104], ["Si", 0.1667, 0.3333, 0.2104], ["Si", 0.3333, 0.6667, 0.2104], ["Si", 0.3333, 0.1667, 0.2104], ["Si", 0.5, 0.5, 0.2104], ["Si", 0.6667, 0.8333, 0.2104], ["Si", 0.5, 1.0, 0.2104], ["Si", 0.6667, 0.3333, 0.2104], ["Si", 0.8333, 0.6667, 0.2104], ["Si", 0.8333, 0.1667, 0.2104], ["C", 0.1667, 0.6667, 0.2236], ["C", 0.3333, 0.0, 0.2236], ["C", 0.1667, 0.1667, 0.2236], ["C", 0.3333, 0.5, 0.2236], ["C", 0.5, 0.8333, 0.2236], ["C", 0.5, 0.3333, 0.2236], ["C", 0.6667, 0.6667, 0.2236], ["C", 0.8333, 0.0, 0.2236], ["C", 0.6667, 0.1667, 0.2236], ["C", 0.8333, 0.5, 0.2236], ["C", 0.0, 0.8333, 0.2236], ["C", 0.0, 0.3333, 0.2236], ["H", 0.1667, 0.6667, 0.2459], ["H", 0.3333, 0.0, 0.2459], ["H", 0.1667, 0.1667, 0.2459], ["H", 0.3333, 0.5, 0.2459], ["H", 0.5, 0.8333, 0.2459], ["H", 0.5, 0.3333, 0.2459], ["H", 0.6667, 0.6667, 0.2459], ["H", 0.8333, 0.0, 0.2459], ["H", 0.6667, 0.1667, 0.2459], ["H", 0.8333, 0.5, 0.2459], ["H", 0.0, 0.8333, 0.2459], ["H", 0.0, 0.3333, 0.2459], ["O", 0.0643, 0.2878, 0.6895], ["Ga", 0.7304, 0.378, 0.6489], ["O", 0.8632, 0.9253, 0.658], ["Ga", 0.0243, 0.0301, 0.7736], ["O", 0.8563, 0.8475, 0.7727], ["O", 0.7763, 0.5279, 0.6751], ["Sr", 0.9652, 0.3068, 0.7743], ["O", 0.6921, 0.0341, 0.9204], ["O", 0.068, 0.6823, 0.7005], ["O", 0.982, 0.7186, 0.9142], ["O", 0.3215, 0.6587, 0.6043], ["O", 0.3206, 0.7054, 0.9011], ["O", 0.2563, 0.2011, 0.7077], ["O", 0.3539, 0.4341, 0.9183], ["Ga", 0.504, 0.315, 0.7819], ["O", 0.8992, 0.54, 0.8445], ["O", 0.7696, 0.8465, 0.7183], ["Ga", 0.7423, 0.7103, 0.7455], ["O", 0.6644, 0.8371, 0.6074], ["Ga", 0.3056, 0.111, 0.7343], ["O", 0.3063, 0.7545, 0.842], ["O", 0.7602, 0.0778, 0.7032], ["O", 0.6012, 0.4538, 0.8879], ["O", 0.8598, 0.0977, 0.8651], ["O", 0.1862, 0.0256, 0.765], ["Sr", 0.0974, 0.6716, 0.8767], ["Ga", 0.3392, 0.3375, 0.9505], ["O", 0.4081, 0.4077, 0.7966], ["O", 0.4062, 0.6501, 0.7951], ["Sr", 0.2841, 0.9724, 0.8282], ["O", 0.8405, 0.1618, 0.6066], ["O", 0.8193, 0.1627, 0.9653], ["Ga", 0.1528, 0.5072, 0.6229], ["Sr", 0.8775, 0.6502, 0.8016], ["O", 0.8453, 0.6173, 0.7411], ["O", 0.3346, 0.1675, 0.6074], ["Sr", 0.1277, 0.7866, 0.7467], ["O", 0.1078, 0.4541, 0.8132], ["O", 0.1491, 0.738, 0.7935], ["Ga", 0.7281, 0.9545, 0.8884], ["O", 0.0035, 0.1724, 0.9181], ["O", 0.6644, 0.3503, 0.6097], ["O", 0.2396, 0.9518, 0.6571], ["O", 0.3936, 0.5296, 0.8548], ["Sr", 0.7517, 0.9694, 0.8172], ["O", 0.6698, 0.3181, 0.9648], ["Sr", 0.1487, 0.4756, 0.9307], ["Ga", 0.3884, 0.5201, 0.766], ["Ga", 0.238, 0.6492, 0.8092], ["O", 0.5398, 0.2529, 0.6569], ["O", 0.1638, 0.835, 0.6046], ["Ga", 0.414, 0.4183, 0.8837], ["O", 0.0112, 0.1223, 0.8036], ["O", 0.5512, 0.8358, 0.6713], ["O", 0.5253, 0.1586, 0.9162], ["O", 0.4976, 0.4914, 0.9679], ["O", 0.6906, 0.6905, 0.8238], ["O", 0.8123, 0.8684, 0.9087], ["Ga", 0.5219, 0.2457, 0.8839], ["Sr", 0.0889, 0.9972, 0.9054], ["Sr", 0.4576, 0.6333, 0.6403], ["O", 0.1812, 0.3389, 0.967], ["Sr", 0.317, 0.8158, 0.6853], ["Ga", 0.8376, 0.8627, 0.6218], ["O", 0.0066, 0.0067, 0.6065], ["Sr", 0.0238, 0.6993, 0.6468], ["Sr", 0.1539, 0.267, 0.8404], ["O", 0.8447, 0.3042, 0.6577], ["O", 0.6764, 0.8486, 0.9642], ["Sr", 0.8089, 0.6921, 0.8687], ["O", 0.8464, 0.3629, 0.7213], ["O", 0.0026, 0.1338, 0.7431], ["Ga", 0.1517, 0.28, 0.7211], ["Ga", 0.8061, 0.0136, 0.7371], ["O", 0.1694, 0.8345, 0.9652], ["Sr", 0.5104, 0.4032, 0.6975], ["Ga", 0.8485, 0.0273, 0.9423], ["Ga", 0.8844, 0.5459, 0.7083], ["O", 0.5476, 0.5855, 0.744], ["O", 0.5049, 0.4913, 0.606], ["Ga", 0.9978, 0.6819, 0.9496], ["O", 0.3805, 0.3883, 0.6559], ["O", 0.004, 0.5228, 0.9654], ["Ga", 0.4063, 0.7116, 0.8682], ["O", 0.357, 0.9758, 0.7258], ["O", 0.5456, 0.1685, 0.852], ["Sr", 0.665, 0.0641, 0.6391], ["O", 0.8354, 0.6653, 0.9673], ["O", 0.8129, 0.2448, 0.8184], ["O", 0.5983, 0.8308, 0.8633], ["O", 0.4779, 0.2813, 0.7444], ["Ga", 0.4697, 0.3337, 0.6293], ["O", 0.3319, 0.6713, 0.965], ["O", 0.4753, 0.9991, 0.6067], ["Ga", 0.9262, 0.2435, 0.8921], ["Ga", 0.6414, 0.2459, 0.8195], ["Sr", 0.6618, 0.6423, 0.9334], ["Ga", 0.7292, 0.9005, 0.6843], ["Ga", 0.9508, 0.4052, 0.8382], ["O", 0.9988, 0.5126, 0.6068], ["Ga", 0.3119, 0.9897, 0.623], ["O", 0.0719, 0.8782, 0.8594], ["O", 0.4829, 0.1384, 0.7947], ["O", 0.8389, 0.696, 0.6089], ["Sr", 0.1333, 0.1714, 0.6509], ["Sr", 0.4289, 0.8902, 0.9359], ["O", 0.7316, 0.0529, 0.767], ["Ga", 0.8908, 0.2765, 0.6926], ["O", 0.6853, 0.4095, 0.7975], ["O", 0.8625, 0.3481, 0.9121], ["O", 0.0559, 0.3961, 0.8691], ["O", 0.3299, 0.1738, 0.9648], ["Ga", 0.7086, 0.2306, 0.9341], ["O", 0.2059, 0.6011, 0.6553], ["O", 0.1651, 0.3499, 0.6083], ["O", 0.2158, 0.4236, 0.7481], ["Ga", 0.5007, 0.5785, 0.8203], ["O", 0.9845, 0.0001, 0.9642], ["O", 0.3274, 0.2243, 0.8744], ["Sr", 0.6008, 0.1386, 0.7416]]}, "structure_after_r2scan": {"lattice_angstrom": [[9.228, 5.328, 0.0], [-9.228, 5.328, 0.0], [0.0, 0.0, 47.871]], "sites_fractional": [["Si", 0.9979, 0.5003, 0.5726], ["Si", 0.1641, 0.8311, 0.5711], ["Si", 0.0018, 0.0019, 0.5718], ["Si", 0.1668, 0.3356, 0.5732], ["Si", 0.3326, 0.6655, 0.5714], ["Si", 0.3344, 0.1657, 0.5718], ["Si", 0.5013, 0.4965, 0.5721], ["Si", 0.6658, 0.8329, 0.5723], ["Si", 0.4983, 0.0, 0.5717], ["Si", 0.6707, 0.3353, 0.5735], ["Si", 0.8343, 0.6689, 0.5732], ["Si", 0.8329, 0.165, 0.5734], ["C", 0.1652, 0.6652, 0.5588], ["C", 0.3318, 0.9994, 0.5587], ["C", 0.1688, 0.1693, 0.5602], ["C", 0.3348, 0.4989, 0.5592], ["C", 0.5003, 0.8339, 0.5595], ["C", 0.5018, 0.3306, 0.5594], ["C", 0.6665, 0.6662, 0.5597], ["C", 0.8334, 0.9988, 0.5592], ["C", 0.6665, 0.1675, 0.5598], ["C", 0.8334, 0.5019, 0.5601], ["C", 0.9992, 0.8337, 0.5588], ["C", 0.9999, 0.334, 0.5598], ["Si", 0.166, 0.6659, 0.5197], ["Si", 0.3331, 0.0001, 0.5196], ["Si", 0.167, 0.1674, 0.5201], ["Si", 0.3333, 0.4995, 0.52], ["Si", 0.5004, 0.8334, 0.5199], ["Si", 0.5004, 0.3324, 0.5199], ["Si", 0.6669, 0.6668, 0.5201], ["Si", 0.8331, 0.9995, 0.52], ["Si", 0.6667, 0.1671, 0.5203], ["Si", 0.8333, 0.5004, 0.5202], ["Si", 0.9992, 0.833, 0.5198], ["Si", 0.0001, 0.3336, 0.5203], ["C", 0.1667, 0.5, 0.5068], ["C", 0.3333, 0.8333, 0.5068], ["C", 0.1667, 1.0, 0.5068], ["C", 0.3333, 0.3333, 0.5068], ["C", 0.5, 0.6667, 0.5068], ["C", 0.5, 0.1667, 0.5068], ["C", 0.6667, 0.5, 0.5068], ["C", 0.8333, 0.8333, 0.5068], ["C", 0.6667, 1.0, 0.5068], ["C", 0.8333, 0.3333, 0.5068], ["C", 0.0, 0.6667, 0.5068], ["C", 0.0, 0.1667, 0.5068], ["Si", 0.1667, 0.5, 0.4673], ["Si", 0.3333, 0.8333, 0.4673], ["Si", 0.1667, 1.0, 0.4673], ["Si", 0.3333, 0.3333, 0.4673], ["Si", 0.5, 0.6667, 0.4673], ["Si", 0.5, 0.1667, 0.4673], ["Si", 0.6667, 0.5, 0.4673], ["Si", 0.8333, 0.8333, 0.4673], ["Si", 0.6667, 1.0, 0.4673], ["Si", 0.8333, 0.3333, 0.4673], ["Si", 0.0, 0.6667, 0.4673], ["Si", 0.0, 0.1667, 0.4673], ["C", 0.1667, 0.6667, 0.4541], ["C", 0.3333, 0.0, 0.4541], ["C", 0.1667, 0.1667, 0.4541], ["C", 0.3333, 0.5, 0.4541], ["C", 0.5, 0.8333, 0.4541], ["C", 0.5, 0.3333, 0.4541], ["C", 0.6667, 0.6667, 0.4541], ["C", 0.8333, 0.0, 0.4541], ["C", 0.6667, 0.1667, 0.4541], ["C", 0.8333, 0.5, 0.4541], ["C", 0.0, 0.8333, 0.4541], ["C", 0.0, 0.3333, 0.4541], ["Si", 0.1667, 0.6667, 0.4147], ["Si", 0.3333, 0.0, 0.4147], ["Si", 0.1667, 0.1667, 0.4147], ["Si", 0.3333, 0.5, 0.4147], ["Si", 0.5, 0.8333, 0.4147], ["Si", 0.5, 0.3333, 0.4147], ["Si", 0.6667, 0.6667, 0.4147], ["Si", 0.8333, 0.0, 0.4147], ["Si", 0.6667, 0.1667, 0.4147], ["Si", 0.8333, 0.5, 0.4147], ["Si", 0.0, 0.8333, 0.4147], ["Si", 0.0, 0.3333, 0.4147], ["C", 1.0, 0.5, 0.4016], ["C", 0.1667, 0.8333, 0.4016], ["C", 0.0, 0.0, 0.4016], ["C", 0.1667, 0.3333, 0.4016], ["C", 0.3333, 0.6667, 0.4016], ["C", 0.3333, 0.1667, 0.4016], ["C", 0.5, 0.5, 0.4016], ["C", 0.6667, 0.8333, 0.4016], ["C", 0.5, 1.0, 0.4016], ["C", 0.6667, 0.3333, 0.4016], ["C", 0.8333, 0.6667, 0.4016], ["C", 0.8333, 0.1667, 0.4016], ["Si", 1.0, 0.5, 0.3621], ["Si", 0.1667, 0.8333, 0.3621], ["Si", 0.0, 0.0, 0.3621], ["Si", 0.1667, 0.3333, 0.3621], ["Si", 0.3333, 0.6667, 0.3621], ["Si", 0.3333, 0.1667, 0.3621], ["Si", 0.5, 0.5, 0.3621], ["Si", 0.6667, 0.8333, 0.3621], ["Si", 0.5, 1.0, 0.3621], ["Si", 0.6667, 0.3333, 0.3621], ["Si", 0.8333, 0.6667, 0.3621], ["Si", 0.8333, 0.1667, 0.3621], ["C", 0.1667, 0.6667, 0.3489], ["C", 0.3333, 0.0, 0.3489], ["C", 0.1667, 0.1667, 0.3489], ["C", 0.3333, 0.5, 0.3489], ["C", 0.5, 0.8333, 0.3489], ["C", 0.5, 0.3333, 0.3489], ["C", 0.6667, 0.6667, 0.3489], ["C", 0.8333, 0.0, 0.3489], ["C", 0.6667, 0.1667, 0.3489], ["C", 0.8333, 0.5, 0.3489], ["C", 0.0, 0.8333, 0.3489], ["C", 0.0, 0.3333, 0.3489], ["H", 0.1667, 0.6667, 0.3265], ["H", 0.3333, 0.0, 0.3265], ["H", 0.1667, 0.1667, 0.3265], ["H", 0.3333, 0.5, 0.3265], ["H", 0.5, 0.8333, 0.3265], ["H", 0.5, 0.3333, 0.3265], ["H", 0.6667, 0.6667, 0.3265], ["H", 0.8333, 0.0, 0.3265], ["H", 0.6667, 0.1667, 0.3265], ["H", 0.8333, 0.5, 0.3265], ["H", 0.0, 0.8333, 0.3265], ["H", 0.0, 0.3333, 0.3265], ["Si", 1.0, 0.5018, 0.9995], ["Si", 0.1655, 0.8314, 0.9997], ["Si", 0.9974, 0.9976, 0.9994], ["Si", 0.1669, 0.3331, 0.0005], ["Si", 0.3297, 0.6636, 0.9983], ["Si", 0.3325, 0.1681, 0.9992], ["Si", 0.4981, 0.4977, 0.0014], ["Si", 0.6684, 0.8352, 0.9987], ["Si", 0.4996, 0.9999, 0.0079], ["Si", 0.6674, 0.3348, 0.9987], ["Si", 0.8339, 0.6662, 0.0], ["Si", 0.8311, 0.165, 0.9996], ["C", 0.1667, 0.6665, 0.0132], ["C", 0.3321, 0.0005, 0.0125], ["C", 0.1653, 0.1648, 0.013], ["C", 0.3324, 0.5005, 0.0137], ["C", 0.4991, 0.8318, 0.0125], ["C", 0.5006, 0.3312, 0.0132], ["C", 0.6668, 0.6676, 0.0125], ["C", 0.8323, 0.0007, 0.013], ["C", 0.667, 0.168, 0.0131], ["C", 0.8325, 0.4991, 0.0131], ["C", 0.0002, 0.8333, 0.0132], ["C", 0.998, 0.3327, 0.0121], ["Si", 0.166, 0.6658, 0.0522], ["Si", 0.3321, 0.0001, 0.0532], ["Si", 0.1665, 0.1665, 0.0522], ["Si", 0.3325, 0.5, 0.0525], ["Si", 0.4998, 0.8321, 0.053], ["Si", 0.5002, 0.3331, 0.0524], ["Si", 0.6673, 0.6672, 0.0522], ["Si", 0.8337, 0.0001, 0.0523], ["Si", 0.6675, 0.1677, 0.0533], ["Si", 0.833, 0.5001, 0.0523], ["Si", 0.9997, 0.8328, 0.0523], ["Si", 0.9999, 0.3332, 0.0521], ["C", 0.1667, 0.5, 0.0656], ["C", 0.3333, 0.8333, 0.0656], ["C", 0.1667, 1.0, 0.0656], ["C", 0.3333, 0.3333, 0.0656], ["C", 0.5, 0.6667, 0.0656], ["C", 0.5, 0.1667, 0.0656], ["C", 0.6667, 0.5, 0.0656], ["C", 0.8333, 0.8333, 0.0656], ["C", 0.6667, 1.0, 0.0656], ["C", 0.8333, 0.3333, 0.0656], ["C", 0.0, 0.6667, 0.0656], ["C", 0.0, 0.1667, 0.0656], ["Si", 0.1667, 0.5, 0.1052], ["Si", 0.3333, 0.8333, 0.1052], ["Si", 0.1667, 1.0, 0.1052], ["Si", 0.3333, 0.3333, 0.1052], ["Si", 0.5, 0.6667, 0.1052], ["Si", 0.5, 0.1667, 0.1052], ["Si", 0.6667, 0.5, 0.1052], ["Si", 0.8333, 0.8333, 0.1052], ["Si", 0.6667, 1.0, 0.1052], ["Si", 0.8333, 0.3333, 0.1052], ["Si", 0.0, 0.6667, 0.1052], ["Si", 0.0, 0.1667, 0.1052], ["C", 0.1667, 0.6667, 0.1184], ["C", 0.3333, 0.0, 0.1184], ["C", 0.1667, 0.1667, 0.1184], ["C", 0.3333, 0.5, 0.1184], ["C", 0.5, 0.8333, 0.1184], ["C", 0.5, 0.3333, 0.1184], ["C", 0.6667, 0.6667, 0.1184], ["C", 0.8333, 0.0, 0.1184], ["C", 0.6667, 0.1667, 0.1184], ["C", 0.8333, 0.5, 0.1184], ["C", 0.0, 0.8333, 0.1184], ["C", 0.0, 0.3333, 0.1184], ["Si", 0.1667, 0.6667, 0.1578], ["Si", 0.3333, 0.0, 0.1578], ["Si", 0.1667, 0.1667, 0.1578], ["Si", 0.3333, 0.5, 0.1578], ["Si", 0.5, 0.8333, 0.1578], ["Si", 0.5, 0.3333, 0.1578], ["Si", 0.6667, 0.6667, 0.1578], ["Si", 0.8333, 0.0, 0.1578], ["Si", 0.6667, 0.1667, 0.1578], ["Si", 0.8333, 0.5, 0.1578], ["Si", 0.0, 0.8333, 0.1578], ["Si", 0.0, 0.3333, 0.1578], ["C", 1.0, 0.5, 0.1708], ["C", 0.1667, 0.8333, 0.1708], ["C", 0.0, 0.0, 0.1708], ["C", 0.1667, 0.3333, 0.1708], ["C", 0.3333, 0.6667, 0.1708], ["C", 0.3333, 0.1667, 0.1708], ["C", 0.5, 0.5, 0.1708], ["C", 0.6667, 0.8333, 0.1708], ["C", 0.5, 1.0, 0.1708], ["C", 0.6667, 0.3333, 0.1708], ["C", 0.8333, 0.6667, 0.1708], ["C", 0.8333, 0.1667, 0.1708], ["Si", 1.0, 0.5, 0.2104], ["Si", 0.1667, 0.8333, 0.2104], ["Si", 0.0, 0.0, 0.2104], ["Si", 0.1667, 0.3333, 0.2104], ["Si", 0.3333, 0.6667, 0.2104], ["Si", 0.3333, 0.1667, 0.2104], ["Si", 0.5, 0.5, 0.2104], ["Si", 0.6667, 0.8333, 0.2104], ["Si", 0.5, 1.0, 0.2104], ["Si", 0.6667, 0.3333, 0.2104], ["Si", 0.8333, 0.6667, 0.2104], ["Si", 0.8333, 0.1667, 0.2104], ["C", 0.1667, 0.6667, 0.2236], ["C", 0.3333, 0.0, 0.2236], ["C", 0.1667, 0.1667, 0.2236], ["C", 0.3333, 0.5, 0.2236], ["C", 0.5, 0.8333, 0.2236], ["C", 0.5, 0.3333, 0.2236], ["C", 0.6667, 0.6667, 0.2236], ["C", 0.8333, 0.0, 0.2236], ["C", 0.6667, 0.1667, 0.2236], ["C", 0.8333, 0.5, 0.2236], ["C", 0.0, 0.8333, 0.2236], ["C", 0.0, 0.3333, 0.2236], ["H", 0.1667, 0.6667, 0.2459], ["H", 0.3333, 0.0, 0.2459], ["H", 0.1667, 0.1667, 0.2459], ["H", 0.3333, 0.5, 0.2459], ["H", 0.5, 0.8333, 0.2459], ["H", 0.5, 0.3333, 0.2459], ["H", 0.6667, 0.6667, 0.2459], ["H", 0.8333, 0.0, 0.2459], ["H", 0.6667, 0.1667, 0.2459], ["H", 0.8333, 0.5, 0.2459], ["H", 0.0, 0.8333, 0.2459], ["H", 0.0, 0.3333, 0.2459], ["O", 0.0901, 0.2565, 0.6903], ["Ga", 0.7566, 0.3452, 0.6459], ["O", 0.8742, 0.8851, 0.6579], ["Ga", 0.0583, 0.0021, 0.7746], ["O", 0.9068, 0.8102, 0.7701], ["O", 0.8023, 0.4904, 0.6732], ["Sr", 0.992, 0.2714, 0.7759], ["O", 0.7305, 0.9916, 0.9164], ["O", 0.0806, 0.6633, 0.7003], ["O", 0.0322, 0.6956, 0.913], ["O", 0.3237, 0.6554, 0.6052], ["O", 0.3654, 0.6973, 0.8991], ["O", 0.2918, 0.1742, 0.7106], ["O", 0.3616, 0.4266, 0.918], ["Ga", 0.5526, 0.2906, 0.782], ["O", 0.9424, 0.515, 0.8453], ["O", 0.7943, 0.8095, 0.7178], ["Ga", 0.7674, 0.6722, 0.7447], ["O", 0.6679, 0.8297, 0.6075], ["Ga", 0.3414, 0.0867, 0.7375], ["O", 0.3395, 0.7278, 0.8387], ["O", 0.7866, 0.0424, 0.704], ["O", 0.609, 0.4156, 0.8908], ["O", 0.9157, 0.0691, 0.8662], ["O", 0.2296, 0.0079, 0.7697], ["Sr", 0.1487, 0.6764, 0.8733], ["Ga", 0.3311, 0.3277, 0.9505], ["O", 0.4463, 0.3739, 0.7963], ["O", 0.435, 0.6116, 0.7949], ["Sr", 0.3136, 0.9408, 0.8206], ["O", 0.8262, 0.1579, 0.6063], ["O", 0.812, 0.156, 0.9648], ["Ga", 0.1537, 0.5016, 0.6223], ["Sr", 0.9145, 0.6265, 0.8038], ["O", 0.8539, 0.5656, 0.7398], ["O", 0.3401, 0.1599, 0.6077], ["Sr", 0.1295, 0.7615, 0.7461], ["O", 0.1384, 0.4174, 0.8146], ["O", 0.1745, 0.6931, 0.7901], ["Ga", 0.7682, 0.9138, 0.8853], ["O", 0.0303, 0.1535, 0.92], ["O", 0.674, 0.3496, 0.6085], ["O", 0.2618, 0.9311, 0.6579], ["O", 0.4262, 0.5051, 0.8551], ["Sr", 0.7804, 0.9337, 0.8169], ["O", 0.6751, 0.3266, 0.965], ["Sr", 0.1613, 0.4851, 0.9294], ["Ga", 0.4158, 0.4807, 0.7663], ["Ga", 0.2659, 0.6109, 0.8076], ["O", 0.5625, 0.2247, 0.6541], ["O", 0.1652, 0.8356, 0.605], ["Ga", 0.4261, 0.3914, 0.8859], ["O", 0.0355, 0.0917, 0.8037], ["O", 0.5653, 0.8066, 0.6725], ["O", 0.556, 0.1336, 0.9178], ["O", 0.4906, 0.4829, 0.9679], ["O", 0.7192, 0.6565, 0.8247], ["O", 0.8293, 0.7987, 0.9007], ["Ga", 0.5299, 0.2113, 0.8857], ["Sr", 0.0976, 0.9635, 0.9013], ["Sr", 0.4536, 0.605, 0.6409], ["O", 0.176, 0.3358, 0.9665], ["Sr", 0.3279, 0.7871, 0.686], ["Ga", 0.8399, 0.8472, 0.6208], ["O", 0.0034, 0.0023, 0.6063], ["Sr", 0.0274, 0.6998, 0.648], ["Sr", 0.168, 0.2193, 0.8429], ["O", 0.8558, 0.2576, 0.658], ["O", 0.6681, 0.8433, 0.9648], ["Sr", 0.8205, 0.6184, 0.8706], ["O", 0.874, 0.3288, 0.721], ["O", 0.0348, 0.0973, 0.7432], ["Ga", 0.18, 0.248, 0.7214], ["Ga", 0.84, 0.9782, 0.7368], ["O", 0.1671, 0.8331, 0.9658], ["Sr", 0.5391, 0.3619, 0.6959], ["Ga", 0.8731, 0.04, 0.9441], ["Ga", 0.9059, 0.5075, 0.7071], ["O", 0.5718, 0.5556, 0.7436], ["O", 0.5059, 0.4795, 0.6058], ["Ga", 0.0063, 0.6769, 0.9496], ["O", 0.4066, 0.3677, 0.6564], ["O", 0.0031, 0.513, 0.9653], ["Ga", 0.4426, 0.6937, 0.8658], ["O", 0.376, 0.9419, 0.7275], ["O", 0.5555, 0.1484, 0.8521], ["Sr", 0.6579, 0.0255, 0.6393], ["O", 0.8405, 0.6642, 0.9657], ["O", 0.8431, 0.2112, 0.8221], ["O", 0.6279, 0.8276, 0.859], ["O", 0.5219, 0.2517, 0.7449], ["Ga", 0.4956, 0.3231, 0.628], ["O", 0.334, 0.6694, 0.9649], ["O", 0.4828, 0.995, 0.606], ["Ga", 0.9458, 0.2126, 0.8935], ["Ga", 0.6744, 0.2164, 0.8219], ["Sr", 0.6517, 0.6464, 0.935], ["Ga", 0.7439, 0.8645, 0.6847], ["Ga", 0.9873, 0.3757, 0.8402], ["O", 0.9971, 0.5056, 0.6074], ["Ga", 0.3223, 0.9816, 0.6233], ["O", 0.1154, 0.8645, 0.8545], ["O", 0.5347, 0.1112, 0.7937], ["O", 0.8416, 0.6848, 0.6079], ["Sr", 0.1501, 0.1728, 0.6466], ["Sr", 0.4786, 0.8801, 0.9348], ["O", 0.7655, 0.013, 0.7673], ["Ga", 0.9133, 0.2399, 0.6924], ["O", 0.7244, 0.3844, 0.8007], ["O", 0.8783, 0.3205, 0.9123], ["O", 0.0838, 0.3671, 0.8719], ["O", 0.3299, 0.1694, 0.965], ["Ga", 0.7307, 0.2458, 0.9371], ["O", 0.2077, 0.5722, 0.6563], ["O", 0.168, 0.345, 0.6079], ["O", 0.2411, 0.3873, 0.7492], ["Ga", 0.5294, 0.5428, 0.8204], ["O", 0.9808, 0.9874, 0.9658], ["O", 0.3383, 0.1941, 0.879], ["Sr", 0.6253, 0.0912, 0.7424]]}, "definitions": "The barrier for holes is the channel's valence edge less the insulator's, and that for electrons is the insulator's conduction edge less the channel's. By our own rule, the glass's valence edge passes over one filled level for every 20 anions, which in oxides usually puts it 0.2 to 0.7 eV under the highest, and with nitrogen can put it further. Its conduction edge passes over up to as many empty levels that are spread over fewer than ten atoms.", "run_times": ["r²SCAN and HSE06 on the channel's crystal (8 atoms): 8 s on 16 vCPUs (Intel Xeon).", "melt, quench and vibrations of the glass with PET-MAD, 6 runs (115 atoms): 1,985 to 2,246 s each on 4 vCPUs (AMD EPYC).", "r²SCAN relaxation of the glass in the DFT code, 6 runs (115 atoms): 296 to 980 s each on 16 vCPUs (AMD EPYC, Intel Xeon).", "levels of the glass in the DFT code, once with HSE06 and twice with dielectric-dependent PBE0, 6 runs (115 atoms): 406 to 691 s each on 16 vCPUs (AMD EPYC, Intel Xeon).", "melt and quench of the insulator on the channel with PET-MAD, 10 runs (288 atoms): 1,038 to 6,557 s each on 16 vCPUs (AMD EPYC).", "r²SCAN relaxation of the stack in the DFT code, 10 runs (384 atoms): 240 to 430 s each on 16 vCPUs (AMD EPYC)."]}